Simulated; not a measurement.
{"formula": "MnRuSi2", "space_group": "Pmma", "property": "electric field gradients and quadrupole couplings", "method": {"name": "r²SCAN", "program": "dft", "known_error": "In our tests on 74 crystals, none a known magnet or with a U, 83 quadrupole couplings lay typically 10% from the measured ones, but small ones can be far off, and in four salts with nearly degenerate d orbitals Fe's Mössbauer splittings were mostly 1.6 to 3 times too large."}, "notes": ["The gradients are for atoms at rest. Vzz is the tensor's principal value of largest size. A coupling is the size of eQVzz/h, for the isotope's tabulated quadrupole moment Q (Stone, IAEA, INDC(NDS)-0833, 2021). A site's number counts its element's sites in the structure's order.", "The gradients are those of the magnetic state, whose order, uneven filling of the orbitals or slight distortion can give a site a gradient or an asymmetry that the structure's symmetry forbids. Where it makes a site's atoms differ, the largest is given. An NQR line leaves out the hyperfine field of that order, which would split it.", "The remaining notes are on the crystal's structure and ground state.", "r²SCAN can give a metal moments that are too large, or that the real one lacks, and can choose the wrong order."], "caution": "Some of these results are doubtful; see the notes after them.", "values": {"sites": {"Mn": {"Vzz_1e21_V_per_m2": 1.44, "asymmetry": 0.51, "Vzz_axis": "along a", "isotope": "55Mn", "quadrupole_coupling_size_MHz": 11.5, "highest_NQR_line_MHz": 3.31}, "Ru": {"Vzz_1e21_V_per_m2": -0.52, "asymmetry": 0.36, "isotope": "101Ru", "quadrupole_coupling_size_MHz": 5.75, "highest_NQR_line_MHz": 1.68}, "Si1": {"Vzz_1e21_V_per_m2": -0.31, "asymmetry": 0.6}, "Si2": {"Vzz_1e21_V_per_m2": 0.65, "asymmetry": 0.28}}}, "structure": {"cell": {"a": 4.034, "b": 2.856, "c": 8.022}, "sites": [["Mn", "2e", 0.25, 0, 0.1207], ["Ru", "2e", 0.25, 0, 0.6281], ["Si", "2f", 0.25, 0.5, 0.3624], ["Si", "2f", 0.25, 0.5, 0.8854]], "relaxed_in": "r²SCAN", "starting_structure": "a calculated one from the Alexandria database"}, "ground_state": {"method": "r²SCAN", "program": "dft", "energy_above_hull_meV_per_atom": 141, "magnetic_order": "ferromagnetic"}, "notes_on_the_results": {"notes": ["By Löwdin's projections, Mn's d orbitals hold 6.23 electrons, and dxy + dx²−y² − (dxz + dyz)/2 − dz² is +0.05, with z along the axis of Vzz. These counts move charge from anions to cations, so they compare only between sites with like neighbours, and to about 0.03 electron. A positive imbalance makes Vzz more positive, but uneven p orbitals, which aren't counted, often outweigh it.", "At Ru, Si1 and Si2, a coarser mesh of k-points may change the gradient by up to a quarter, or by 0.04 × 10²¹ V/m² where it is small."]}, "run_times": {"this_property": ["r²SCAN single point with electric field gradients, 2 runs (8 atoms, spin-polarised): 29 s (2,016 k-points) and 2.0 min (4,200 k-points) on 16 vCPUs.", "r²SCAN single point (8 atoms, 1,152 k-points, spin-polarised): 30 s on 16 vCPUs (AMD EPYC).", "Together these used 47 vCPU-minutes."]}}